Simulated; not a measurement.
{"formula": "Hf3Ti3In2", "space_group": "Immm", "property": "Bader charges", "method": {"name": "r²SCAN, with Bader's analysis of the density", "program": "our DFT code", "known_error": "In our tests on over 100 crystals, our DFT code's and VASP's mean charges of an element differed by 0.01 e in the median, and by about 0.3 e at most, in perchlorates, where our DFT code's match a calculation with all the electrons."}, "notes": ["Sites are numbered by element in the order of the structure's list, and are given only where an element's atoms differ by 0.05 e or more.", "A Bader charge is not an oxidation state: in a salt it's usually smaller, and in an alloy it also counts how the atoms share the space.", "Our own script averages the atoms' charges, and gives any maximum of the density on a bond between two like atoms of a non-metal or metalloid to those atoms.", "Electrons between the atoms, as in an electride, count as an atom's unless the density has a maximum there.", "The values leave out spin–orbit coupling."], "caution": "The crystal's structure or ground state is in some doubt; see the notes after the results.", "structure": {"cell": {"a": 4.158, "b": 4.339, "c": 18.001}, "sites": [["Hf", "2a", 0, 0, 0], ["Hf", "4j", 0.5, 0, 0.3783], ["Ti", "2c", 0.5, 0.5, 0], ["Ti", "4j", 0.5, 0, 0.1217], ["In", "4i", 0, 0, 0.2496]], "relaxed_in": "r²SCAN", "starting_structure": "a calculated one from the Alexandria database"}, "values": {"mean_charges_e": {"Hf": 0.02, "Ti": 0.55, "In": -0.85}, "charges_of_unlike_sites_e": {"Hf1": 0.1, "Hf2": -0.03, "Ti1": 0.6, "Ti2": 0.53}, "mean_basin_volumes_Å3": {"Hf": 22.1, "Ti": 15.3, "In": 25.1}}, "ground_state": {"method": "r²SCAN", "program": "our DFT code", "energy_above_hull_meV_per_atom": 62, "magnetic_order": "antiferromagnetic"}, "notes_on_the_results": {"notes": ["The remaining notes are on the crystal's structure and ground state.", "Only some starts reach its moments, and DFT often gives such a metal moments that the real one lacks, so this one's may not be real."]}, "run_times": {"this_property": ["Our DFT code, r²SCAN single point with Bader charges (16 atoms, 288 k-points, spin-polarised): 2.0 min on 16 vCPUs (Intel Xeon)."]}}